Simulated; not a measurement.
{"formula": "HfZrCSb", "space_group": "P6_3mc", "property": "relaxed structure and formation energy", "method": {"name": "r²SCAN", "program": "dft", "known_error": "On compounds other than oxides and halides in our tests, it missed measured formation enthalpies by 0.06 eV per atom and volumes by 1.6% on average. Its competing phases and elements may have used any of our builds. Put on one zero, their energies agreed within 0.13 meV per atom in nine of ten, but about one magnetic run in fifty ended in another state."}, "notes": ["A learned potential took the relaxation's first steps, and DFT finished it. No distortion of lower symmetry was looked for, except any that an order of spins or orbitals brings, so the crystal may be unstable against one.", "The values with spin–orbit coupling rest on a further run, with no atom moved. All the others leave it out.", "The hull is built from a list of measured and predicted phases of these elements, in the same method. Most of those were relaxed by a learned potential and then loosely by DFT, which in a few left the potential's cell as it was.", "In our tests the cohesive energies of 22 transition metals missed by 0.4 eV per atom on average, and a compound carries its elements' errors in proportion.", "The states at the Fermi level are averaged over about 0.1 eV.", "Our list of phases has no other structure of this formula, so none was compared."], "values": {"formation_energy_eV_per_atom": -0.869, "energy_above_hull_meV_per_atom": 81, "cohesive_energy_eV_per_atom": 6.42, "band_gap_eV": 0.0, "states_at_fermi_level_per_eV_per_atom": 0.46, "unenhanced_sommerfeld_coefficient_mJ_per_K2_per_mol_of_atoms": 1.08, "density_g_per_cm3": 9.47, "volume_Å3_per_atom": 17.69, "magnetic_order": "none", "formation_energy_with_spin_orbit_eV_per_atom": -0.869, "band_gap_with_spin_orbit_eV": 0.0, "states_at_fermi_level_with_spin_orbit_per_eV_per_atom": 0.46, "dimensions_of_bonding": 3, "is_polar": true, "nearest_neighbours_Å": {"Hf–C": 2.3, "Zr–C": 2.35, "Hf–Sb": 2.99}, "neighbours": {"Hf": "3 C at 2.30 Å, 3 Sb at 2.99 Å, 3 Zr at 3.13 Å and 6 Hf at 3.44 Å", "Zr": "3 C at 2.35 Å, 3 Sb at 3.01 Å, 3 Hf at 3.13 Å and 6 Zr at 3.44 Å", "C": "3 Hf at 2.30 Å and 3 Zr at 2.35 Å [CHf₃Zr₃ octahedron, angles 85 to 97°]", "Sb": "3 Hf at 2.99 Å, 3 Zr at 3.01 Å and 6 Sb at 3.44 Å"}, "lowest_mixture_of_other_formulas": [{"formula": "HfC", "space_group": "Fm-3m", "share_of_atoms": 0.5, "formation_energy_eV_per_atom": -1.086, "structure_is_from": "the Materials Project"}, {"formula": "ZrSb", "space_group": "Cmcm", "share_of_atoms": 0.5, "formation_energy_eV_per_atom": -0.814, "structure_is_from": "the Materials Project"}], "energy_above_that_mixture_meV_per_atom": 81}, "structure": {"cell": {"a": 3.438, "c": 13.824}, "sites": [["Hf", "2b", "1/3", "2/3", 0], ["Zr", "2b", "1/3", "2/3", 0.3253], ["C", "2a", 0, 0, 0.4161], ["Sb", "2b", "1/3", "2/3", 0.6614]], "relaxed_in": "r²SCAN", "before_relaxation": {"source": "a calculated one from the Open Quantum Materials Database", "space_group": "P6_3mc", "cell": {"a": 3.429, "c": 13.985}, "sites": [["Hf", "2b", "1/3", "2/3", 0], ["Zr", "2b", "1/3", "2/3", 0.3264], ["C", "2a", 0, 0, 0.417], ["Sb", "2b", "1/3", "2/3", 0.6623]]}}, "notes_on_the_results": {"notes": ["Through its 3 C, Hf shares edges with 3 Zr, and corners with 6 Hf (Hf–C–Hf 97°) and 3 Zr. Through its 3 C, Zr shares edges with 3 Hf, and corners with 3 Hf and 6 Zr (Zr–C–Zr 94°). That count leaves out Sb.", "The formation energy is relative to hcp Hf, ω-Zr (lower in r²SCAN than its usual form), graphite and rhombohedral Sb.", "No lower state came from starting with parallel or opposed spins."]}, "run_times": {"relaxation_and_ground_state": ["The learned potential PET-MAD, first guess at the structure, which DFT may not use (8 atoms): 12 s on 4 vCPUs (AMD EPYC).", "r²SCAN single point, 8 runs (8 atoms): from 10 s (300 k-points, light settings) to 25 s (784 k-points) on 4 vCPUs, summing to 2.4 min.", "r²SCAN single point, 3 runs (spin-polarised, light settings): from 19 s (16 atoms, 150 k-points) to 54 s (32 atoms, 108 k-points) on 16 vCPUs (AMD EPYC), summing to 92 s.", "r²SCAN relaxation (8 atoms, 363 k-points, 5 steps): 24 s on 4 vCPUs (Intel Xeon).", "r²SCAN relaxation (8 atoms, 784 k-points, 4 steps): 13 s on 16 vCPUs (AMD EPYC).", "r²SCAN single point with band energies (8 atoms, 432 k-points, bands at 144 k-points): 26 s on 4 vCPUs (Intel Xeon).", "r²SCAN single point with density of states (8 atoms, 243 k-points, 1,944-point k-mesh for the density of states): 25 s on 4 vCPUs (AMD EPYC).", "r²SCAN+SOC single point with density of states (8 atoms, 243 k-points, 1,944-point k-mesh for the density of states): 29 s on 16 vCPUs (AMD EPYC).", "Together these used 51 vCPU-minutes."]}}